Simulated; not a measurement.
{"formula": "Na3Ba3BiAs2", "space_group": "P-62m", "property": "refractive index and optical absorption", "method": {"name": "r²SCAN+rVV10 by independent particles, moved to HSE06's gap, without excitons, local fields, phonons or spin–orbit coupling", "program": "dft", "known_error": "In our tests on 54 crystals with direct gaps over 1.2 eV, it missed the refractive index measured below the gap by 3% on average, while Abbe numbers were about a quarter too high, and absorption near the edge was often only half the measured."}, "notes": ["If p, d or f levels of Bi form a band edge, spin–orbit coupling mixes them, which can brighten a weak or forbidden transition, though not one that parity forbids, and can shrink the spread between polarisations.", "The onsets share the error of HSE06's gap. In our tests on 56 compounds of Tl, Pb or Bi, HSE06 without spin–orbit coupling missed the measured gap by 0.5 eV on average, and was usually too wide.", "The remaining notes are on the crystal's structure and ground state.", "Without spin–orbit coupling, the gap in r²SCAN+rVV10 of a compound of Pb, Bi or Po can be far wider than the real one, as it is in PbTe and Bi₂Te₃.", "With spin–orbit coupling a gap in r²SCAN+rVV10 is usually too narrow, so it needn't be nearer the real one than the gap without."], "caution": "Some of these results are doubtful; see the notes after them.", "values": {"refractive_index_at_long_wavelengths": 2.93, "electronic_permittivity": 8.59, "refractive_index_at_589_nm": 3.66, "refractive_index_at_589_nm_by_polarisation": {"across c": 3.8, "along c": 3.39}, "birefringence_at_long_wavelengths": 0.012, "birefringence_at_589_nm": 0.407, "abbe_number": null, "onset_of_direct_absorption_at_1_per_μm_eV": 1.49, "onset_above_band_gap_eV": 0.17, "onset_of_direct_absorption_at_10_per_μm_eV": 2.08, "direct_absorption_at_589_nm_per_μm": 10, "efficiency_of_an_ideal_solar_cell_0.5_μm_thick_by_direct_absorption_percent": 28.1}, "structure": {"cell": {"a": 8.213, "c": 4.883}, "sites": [["Na", "3f", 0.2512, 0, 0], ["Ba", "3g", 0.5682, 0, 0.5], ["Bi", "1b", 0, 0, 0.5], ["As", "2c", "1/3", "2/3", 0]], "relaxed_in": "r²SCAN+rVV10", "starting_structure": "a calculated one from the Open Quantum Materials Database"}, "ground_state": {"method": "r²SCAN+rVV10", "program": "dft", "energy_above_hull_meV_per_atom": 4, "magnetic_order": "none"}, "notes_on_the_results": {"notes": ["Every transition is moved up by 0.15 eV, which makes the least direct gap 1.32 eV, as in HSE06. That is also its band gap.", "The transition across r²SCAN+rVV10's least direct gap, at Γ, is forbidden or nearly so: its Kane energy 2|p|²/m is under 0.01 eV. The first transition at that point whose mean Kane energy is 1 eV or more lies 0.14 eV higher.", "Some polarisation reaches 1 per μm at 1.44 eV, and at 1.59 eV all of them do, a spread of 0.15 eV. By axis, it is first reached at 1.59 eV across c and 1.44 eV along c.", "Up to 8 eV, the mean ε₂, smoothed by 0.1 eV, has a peak of 18 at 3.2 eV.", "Light of 589 nm lies above the direct gap, so the index there is the real part of a complex one, which we haven't tested and which can change fast with the wavelength. The mean index rises by 0.3240 from 656 to 486 nm, for an Abbe number of 8.2, which doesn't count, since the crystal absorbs at or near those wavelengths.", "Sunlight (AM1.5G) offers 35.4 mA/cm² above the band gap of 1.32 eV, of which a film 500 nm thick on a mirror, with no reflection at its front, absorbs 29.9. With only the radiative loss of a perfect absorber with that gap, a film's efficiency would be 28.1%.", "Spin–orbit coupling, which is left out, narrows the least direct gap by 0.28 eV, and may move the onsets by as much."]}, "run_times": {"this_property": ["HSE06 single point with band energies (9 atoms, 96 k-points, bands at 2 k-points): 40 s on 16 vCPUs (AMD EPYC).", "r²SCAN+rVV10 single point with independent-particle optics (9 atoms, 96 k-points, 116 bands, k·p interpolation between the k-points): 1.9 min on 4 vCPUs (Intel Xeon).", "r²SCAN+rVV10 single point with independent-particle optics (9 atoms, 96 k-points, 1 k-point for the optics, 31 empty bands): 63 s on 4 vCPUs (Intel Xeon).", "Together these used 22 vCPU-minutes."]}}